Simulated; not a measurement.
{"material": "amorphous SiO₂/largely crystalline HfO₂ with an oxide layer of 75% Ti and 25% Ta", "family": "dipole layers between amorphous silica and largely crystalline hafnia", "design": {"dopant": "Ti", "codopant": "Ta", "share": 25}, "added_cations_1e14_per_cm2": {"Ta": 1.81, "Ti": 5.44}, "method": "Learned potentials made this structure. NEP89 quenched the two films, and PET-MAD relaxed them, and then, with every mass set to 25 u, melted the middle of the stack at 5000 K, held it at 3200 K for 4.5 ps, cooled it to 1400 K in 9 ps and then to 100 K, and relaxed it. r²SCAN at 500 eV (PAW, Γ point, dipole correction) then relaxed it for up to 12 steps, towards 0.12 eV/Å. Atoms tagged 0 stayed where the potentials put them, and those tagged 2 moved as one body. The undoped stacks' and crystalline oxides' values were calculated beforehand in the DFT code, with the same PAW files. A threshold shift is the vacuum step of a blank, which is the same stack with a layer of HfO₂, less this stack's.", "check_against_measurements": "This method missed its check: for six elements, differences between mean shifts were 0.32 V off, where 0.25 was allowed and predicting no change gives 0.44. That supports a large change's direction, and not its size. The other quantities are unchecked. Measured with Ti alone, in other stacks: about +0.25 V for 1 nm of its oxide (Maeng et al., Applied Physics Letters 96, 082905, 2010).", "limits": "There is no silicon channel, gate metal or fixed charge, and the layer was put at the interface by hand. The potentials have no explicit long-range electrostatics. PET-MAD's energies favour large dipoles more than r²SCAN's do, so it probably exaggerates differences between layers. The slab's free faces can set its gap. The melt's height is fixed by an assumed volume for each oxide, which the added thickness mostly repeats.", "note": "This is one small glass. Its step scatters from glass to glass by 0.6 to 1.2 V, depending on the layer, so only the mean of many is a prediction. A state's shares are as the DFT code divides it among the atoms, and another division would give other shares.", "zero_of_the_shifts": "The blank only adds HfO₂ to HfO₂, which should shift nothing, yet its vacuum step lies 0.26 ± 0.05 V from that of the stack with no layer, for an unknown cause. So the zero of these shifts is unsure by about that much, and those from the blank were mostly more negative than the measured ones.", "threshold_shift_of_all_cells_V": {"mean": -0.002, "standard_error": 0.066, "cells": 128, "mean_from_the_stack_with_no_layer": 0.263}, "r2SCAN": {"vacuum_step_hafnia_less_silica_eV": -0.806, "slab_gap_eV": 2.664, "highest_filled_state_shares": {"O": 0.96, "Si": 0.0, "Hf": 0.04, "Ti": 0.0, "Ta": 0.0}, "lowest_empty_state_shares": {"O": 0.21, "Si": 0.03, "Hf": 0.01, "Ti": 0.76, "Ta": 0.0}, "threshold_shift_V": -0.713, "largest_force_left_eV_per_angstrom": 1.115, "dopants": {"Ta": {"effective_coordination_number": 4.43, "oxygen_bond_angstrom": 1.884, "share_of_its_oxygens_on_Si": 0.33, "share_of_its_oxygens_on_Hf": 0.67}, "Ti": {"effective_coordination_number": 3.98, "oxygen_bond_angstrom": 1.846, "share_of_its_oxygens_on_Si": 0.48, "share_of_its_oxygens_on_Hf": 0.61}}, "Si_O_Si_bridges": 39, "oxygens_on_one_Si": 18, "O_O_bonds": 0}, "structure_from_the_learned_potentials": {"cell_angstrom": [10.5, 10.5, 29.0], "elements": "O Si O Si O O O Si O O Si Si O O Si Si O Si O Si O O O O O O Si O O Si Si O Si O O O O O O O O O Si O Si Si Si Si O O O O O O O O Si Si O O O O Si Si O O Si O O O O Si O O Hf O Hf O O O O O O O Hf Hf O Hf O O O O O O O O O O O Hf O Hf O O O Hf Hf O Hf O Hf O O O O Hf O O O O O Hf Hf Hf O Hf O Hf O O O O O Hf Hf O Hf Hf Hf O Hf O Hf O Ti O O O O O O O Ta O Ta O O Ti Ti O O O Ti O O O Ti O Ti", "tags": "1001101011100111000101100011100111001000000110010111100010001011001111101211211111111112221221112222222121112221222121212221111122212112222111221111111111111111111111111", "positions_angstrom": [[6.842, 6.718, 17.77], [8.084, 5.656, 6.463], [2.458, 1.23, 7.659], [0.725, 0.765, 12.125], [4.37, 6.339, 9.81], [4.621, 7.228, 5.368], [2.2, 3.011, 9.767], [8.967, 0.831, 7.047], [2.323, 4.657, 11.878], [5.98, 8.333, 10.42], [2.413, 3.142, 11.374], [7.81, 8.662, 6.664], [7.625, 8.585, 8.297], [8.251, 6.973, 10.377], [5.036, 7.194, 11.025], [6.696, 9.314, 9.418], [8.011, 5.58, 8.091], [2.859, 3.557, 5.63], [8.404, 7.239, 6.136], [9.077, 7.909, 11.445], [5.014, 1.647, 7.105], [8.039, 4.552, 15.56], [8.583, 2.374, 11.411], [6.356, 9.006, 6.032], [0.539, 3.223, 7.827], [4.599, 8.04, 7.831], [5.403, 2.617, 11.006], [9.188, 4.569, 10.188], [3.305, 9.316, 14.988], [5.016, 5.669, 5.782], [3.93, 6.607, 8.257], [7.473, 10.435, 10.37], [1.242, 7.38, 9.087], [3.908, 2.523, 11.549], [9.648, 1.973, 6.098], [4.716, 5.544, 7.36], [0.606, 0.657, 10.515], [10.43, 6.488, 8.815], [6.643, 5.344, 5.698], [5.637, 10.237, 8.621], [2.336, 6.854, 8.015], [2.965, 3.714, 7.241], [6.07, 1.26, 8.252], [5.994, 4.092, 11.131], [5.627, 0.706, 13.409], [10.417, 3.417, 6.309], [4.815, 8.59, 6.302], [8.229, 1.175, 17.373], [9.85, 0.458, 8.341], [9.628, 9.127, 10.515], [7.178, 0.206, 13.565], [1.479, 2.175, 12.3], [1.781, 7.074, 10.575], [3.967, 4.629, 5.035], [7.546, 1.38, 7.605], [0.984, 8.976, 8.907], [6.307, 4.893, 12.495], [3.644, 0.997, 6.517], [3.87, 9.921, 6.087], [9.304, 4.615, 6.078], [5.122, 1.401, 14.813], [1.226, 3.705, 5.326], [8.976, 5.939, 9.34], [9.026, 3.93, 11.642], [8.76, 9.914, 6.259], [3.258, 1.998, 5.27], [10.486, 10.059, 9.513], [6.154, 1.664, 12.129], [5.783, 2.188, 9.528], [10.257, 4.162, 12.639], [5.92, 6.392, 12.135], [2.073, 2.758, 8.193], [1.842, 1.055, 16.21], [3.311, 9.127, 22.143], [3.525, 5.602, 16.789], [9.497, 6.42, 17.583], [1.559, 8.012, 22.429], [10.148, 6.845, 11.984], [5.035, 2.61, 20.26], [9.77, 0.533, 12.892], [0.15, 3.481, 15.32], [8.695, 2.431, 20.32], [8.147, 0.409, 15.969], [10.036, 9.674, 19.278], [3.444, 1.423, 19.653], [0.828, 10.085, 17.49], [5.188, 7.724, 20.259], [10.31, 0.099, 23.532], [8.558, 4.197, 23.958], [5.057, 4.196, 23.965], [5.126, 4.228, 16.638], [8.561, 1.391, 23.907], [1.562, 9.451, 23.955], [5.48, 9.388, 16.848], [1.561, 0.689, 19.065], [9.89, 3.884, 18.273], [10.309, 9.127, 22.142], [8.558, 9.449, 23.958], [5.059, 6.64, 23.908], [3.311, 5.347, 23.534], [10.306, 1.35, 21.947], [3.311, 0.096, 23.534], [1.556, 6.641, 23.901], [0.956, 5.772, 19.568], [1.555, 1.392, 23.904], [10.236, 1.07, 19.865], [10.399, 7.508, 19.492], [7.6, 2.717, 17.494], [6.81, 0.097, 23.534], [3.312, 3.877, 22.143], [8.558, 2.761, 22.432], [1.426, 2.777, 20.256], [6.805, 3.878, 22.144], [3.311, 1.35, 21.952], [5.06, 9.448, 23.961], [3.412, 8.406, 19.406], [6.804, 6.601, 21.952], [0.857, 8.096, 17.811], [6.807, 9.128, 22.142], [4.126, 1.624, 17.756], [10.309, 6.599, 21.947], [8.558, 8.012, 22.432], [6.808, 5.346, 23.536], [3.91, 0.134, 16.48], [4.192, 10.193, 19.815], [8.725, 9.607, 14.541], [8.448, 7.517, 20.185], [0.214, 7.133, 16.134], [1.562, 4.199, 23.958], [3.311, 6.6, 21.95], [5.063, 1.391, 23.91], [7.094, 4.619, 19.283], [8.561, 6.638, 23.902], [6.89, 2.426, 19.508], [8.246, 4.762, 17.523], [10.31, 3.875, 22.142], [5.059, 8.01, 22.433], [1.561, 2.761, 22.43], [10.31, 5.347, 23.531], [1.953, 7.329, 13.427], [6.751, 6.569, 19.869], [7.381, 0.642, 18.665], [5.058, 2.76, 22.434], [6.808, 1.352, 21.95], [8.062, 0.706, 11.883], [1.648, 8.2, 20.323], [4.813, 6.737, 15.582], [3.797, 6.793, 18.24], [2.847, 9.49, 17.667], [1.871, 6.179, 15.976], [1.663, 10.068, 12.661], [7.922, 4.647, 12.704], [3.03, 8.934, 13.227], [2.179, 3.923, 17.572], [6.138, 7.744, 16.359], [7.579, 8.138, 15.26], [9.842, 1.203, 17.741], [1.666, 2.895, 16.047], [0.965, 4.135, 19.028], [9.89, 6.229, 14.554], [8.42, 8.697, 12.676], [5.56, 4.24, 13.756], [1.344, 6.239, 12.119], [10.391, 9.152, 15.628], [3.095, 3.495, 15.063], [4.571, 10.186, 12.859], [9.432, 4.567, 14.371], [3.926, 7.904, 11.906], [4.905, 3.329, 15.176]]}, "structure_after_r2SCAN": {"cell_angstrom": [10.5, 10.5, 29.0], "elements": "O Si O Si O O O Si O O Si Si O O Si Si O Si O Si O O O O O O Si O O Si Si O Si O O O O O O O O O Si O Si Si Si Si O O O O O O O O Si Si O O O O Si Si O O Si O O O O Si O O Hf O Hf O O O O O O O Hf Hf O Hf O O O O O O O O O O O Hf O Hf O O O Hf Hf O Hf O Hf O O O O Hf O O O O O Hf Hf Hf O Hf O Hf O O O O O Hf Hf O Hf Hf Hf O Hf O Hf O Ti O O O O O O O Ta O Ta O O Ti Ti O O O Ti O O O Ti O Ti", "tags": "1001101011100111000101100011100111001000000110010111100010001011001111101211211111111112221221112222222121112221222121212221111122212112222111221111111111111111111111111", "positions_angstrom": [[7.535, 6.577, 17.563], [8.084, 5.656, 6.463], [2.458, 1.23, 7.659], [0.836, 0.791, 12.085], [4.38, 6.289, 9.807], [4.621, 7.228, 5.368], [2.212, 3.034, 9.761], [8.967, 0.831, 7.047], [2.177, 4.694, 11.858], [5.925, 8.309, 10.431], [2.46, 3.2, 11.348], [7.81, 8.662, 6.664], [7.625, 8.585, 8.297], [8.256, 6.953, 10.336], [5.032, 7.116, 11.039], [6.668, 9.28, 9.414], [8.011, 5.58, 8.091], [2.859, 3.557, 5.63], [8.404, 7.239, 6.136], [9.166, 7.821, 11.398], [5.014, 1.647, 7.105], [8.698, 4.005, 15.203], [8.411, 2.429, 11.103], [6.356, 9.006, 6.032], [0.539, 3.223, 7.827], [4.599, 8.04, 7.831], [5.485, 2.708, 10.988], [9.364, 4.56, 10.167], [3.888, 9.158, 14.86], [5.016, 5.669, 5.782], [3.93, 6.607, 8.257], [7.482, 10.372, 10.353], [1.248, 7.376, 9.094], [3.999, 2.757, 11.526], [9.648, 1.973, 6.098], [4.716, 5.544, 7.36], [0.696, 0.649, 10.481], [10.43, 6.488, 8.815], [6.643, 5.344, 5.698], [5.637, 10.237, 8.621], [2.336, 6.854, 8.015], [2.965, 3.714, 7.241], [6.07, 1.26, 8.252], [6.15, 4.135, 11.115], [5.758, 0.615, 13.252], [10.417, 3.417, 6.309], [4.815, 8.59, 6.302], [8.452, 1.075, 17.246], [9.85, 0.458, 8.341], [9.641, 9.137, 10.552], [7.29, 0.044, 13.321], [1.669, 2.142, 12.282], [1.873, 7.13, 10.559], [3.967, 4.629, 5.035], [7.546, 1.38, 7.605], [0.984, 8.976, 8.907], [6.509, 4.916, 12.499], [3.644, 0.997, 6.517], [3.87, 9.921, 6.087], [9.304, 4.615, 6.078], [5.339, 1.199, 14.709], [1.226, 3.705, 5.326], [9.006, 5.897, 9.331], [9.009, 3.891, 11.57], [8.76, 9.914, 6.259], [3.258, 1.998, 5.27], [10.493, 10.054, 9.515], [6.224, 1.708, 12.086], [5.769, 2.202, 9.512], [10.118, 3.474, 12.628], [5.902, 6.36, 12.192], [2.073, 2.758, 8.193], [2.381, 0.734, 15.778], [3.958, 9.218, 21.936], [4.034, 5.503, 16.608], [9.958, 5.876, 16.39], [2.205, 8.103, 22.222], [10.247, 6.683, 11.742], [5.543, 2.744, 20.009], [9.811, 0.565, 12.74], [1.02, 3.15, 15.45], [9.306, 2.526, 20.141], [8.189, 0.426, 15.813], [10.971, 9.964, 19.284], [3.886, 1.775, 19.271], [1.077, 10.036, 17.142], [5.891, 7.874, 20.037], [10.956, 0.19, 23.324], [9.205, 4.288, 23.75], [5.704, 4.287, 23.758], [5.863, 4.246, 16.616], [9.207, 1.482, 23.699], [2.208, 9.542, 23.748], [5.665, 9.201, 17.141], [2.022, 1.362, 18.171], [10.439, 3.724, 18.086], [10.955, 9.218, 21.935], [9.204, 9.54, 23.75], [5.705, 6.731, 23.701], [3.957, 5.438, 23.326], [10.953, 1.441, 21.74], [3.958, 0.187, 23.327], [2.203, 6.732, 23.693], [1.216, 5.99, 19.237], [2.202, 1.483, 23.697], [10.936, 1.463, 19.529], [11.038, 7.896, 19.525], [7.97, 2.671, 17.405], [7.456, 0.188, 23.327], [3.958, 3.968, 21.936], [9.204, 2.852, 22.224], [2.013, 2.886, 20.097], [7.452, 3.969, 21.937], [3.957, 1.441, 21.744], [5.706, 9.539, 23.754], [4.155, 8.511, 19.102], [7.45, 6.692, 21.745], [0.636, 8.037, 17.536], [7.453, 9.22, 21.934], [4.413, 1.817, 17.251], [10.955, 6.69, 21.74], [9.204, 8.103, 22.224], [7.454, 5.437, 23.328], [4.234, -0.021, 16.381], [4.449, 10.473, 19.383], [8.872, 9.612, 14.436], [9.058, 7.675, 19.983], [0.718, 7.113, 15.56], [2.208, 4.29, 23.75], [3.957, 6.691, 21.743], [5.709, 1.482, 23.703], [7.751, 4.645, 19.174], [9.207, 6.729, 23.694], [7.449, 2.485, 19.448], [8.714, 4.613, 17.172], [10.957, 3.966, 21.935], [5.706, 8.101, 22.226], [2.207, 2.852, 22.223], [10.957, 5.438, 23.324], [1.834, 7.628, 13.538], [7.418, 6.604, 19.668], [7.676, 0.635, 18.61], [5.705, 2.851, 22.227], [7.454, 1.443, 21.743], [8.111, 0.808, 11.736], [2.45, 8.26, 20.112], [5.318, 6.605, 15.346], [4.67, 6.843, 17.915], [2.973, 9.323, 17.498], [2.448, 6.405, 15.988], [1.78, 10.15, 12.73], [8.117, 4.894, 12.482], [3.198, 9.0, 13.169], [2.846, 4.061, 17.692], [6.405, 7.607, 16.42], [7.751, 8.237, 15.333], [10.063, 1.02, 17.494], [2.425, 2.59, 16.328], [1.414, 4.322, 18.864], [11.007, 5.699, 13.978], [8.687, 8.416, 12.802], [5.963, 4.1, 13.783], [1.479, 6.358, 12.185], [10.67, 9.225, 15.343], [3.679, 3.567, 15.293], [4.662, 10.201, 12.541], [10.285, 4.101, 14.35], [3.857, 7.708, 11.974], [5.471, 3.177, 15.294]]}, "run_times": ["melt and quench of 2 cells with the learned potential PET-MAD, 64 runs (169 atoms): 2,321 to 8,262 s each on 4 vCPUs (AMD EPYC, Intel Xeon).", "r²SCAN relaxation, 128 runs (169 atoms): 108 to 1,834 s each on 16 vCPUs (AMD EPYC, Intel Xeon).", "HSE06 single point, 4 runs (169 atoms): 456 to 996 s each on 16 vCPUs (AMD EPYC, Intel Xeon)."]}